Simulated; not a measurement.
{"property": "binding energies and charge levels of a defect pair", "host": "silicon", "formula": "Si", "space_group": "Fd-3m", "defect": "P on a site of Si next to P on a site of Si", "symbol": "P_Si–P_Si", "method": "The defects' values and the gaps are calculated by DFT, and not measured. The main ones are the hybrid HSE06's, with r²SCAN's beside them where those were obtained. The program is the DFT code, a plane-wave PAW code, at 420 eV, with one mean-value k-point in each supercell. In every functional the cell is held at r²SCAN's lattice, and the host's sites and the distances between them are r²SCAN's. At each charge r²SCAN relaxed many starts in the small cell (sites, bonds made or broken, spins and random moves), and the best of those in the main cell. HSE06 then relaxed the best few at the charges that might be stable, with further starts where a carrier might settle on one atom. In the main cell the lowest states' energies add r²SCAN's change from that k-point to a 2×2×2 mesh. Charged cells have Kumagai and Oba's correction (Phys. Rev. B 89, 195205), by our own code, with the static permittivity. Band edges are the perfect crystal's in the same functional, a hybrid's from a coarse mesh plus r²SCAN's change to a fine one, and they aren't shifted to the measured gap. As a check of the size, r²SCAN's lowest structures were relaxed again in the large cell. There is no spin–orbit coupling, dispersion term or vibrational energy. Each run's spin is collinear and fixed. Open shells with no net spin were tried only on dangling bonds in a covalent crystal, or where some moments had turned over by themselves. Holes on separate anions were mostly tried only with parallel spins, so their net spin is undecided.", "known_error": "Against 60 measured levels of pairs, most of them in Si and none a deep one in an oxide, this method's HSE06 missed by 0.09 eV on average and by at most 0.42, so close levels or spins may be in the wrong order, and 14 of the 60 came out metastable or at or beyond a band's edge. Against 18 measured binding energies HSE06 missed by 0.21 eV on average and by at most 0.74, nearly always binding too strongly. Other functionals' values weren't checked against measurements. Levels in wide-gap oxides and nitrides are probably less sure, since they move with the share of exact exchange. The large cell moved about 95% of r²SCAN's levels and bindings by 0.09 eV or less, though it tends to move a layered host's further. Searching 61 defects again, with three times the random moves, found a lower state in HSE06 for 5 of them, by 0.2 to 0.5 eV, and at 7 of 183 stable charges.", "definitions": "The two parts are nearest neighbours of their kinds of site, and an interstitial lies beside its partner or on an atom beside it. A binding energy is the separate parts' energy less the pair's, so it's positive where they attract. At a fixed charge the parts share it in the cheapest way that their counted states allow, which may leave a hole (h⁺) or an electron (e⁻) to the crystal. At a given Fermi level each has its own stable charge, and electrons come and go at that level. A neutral defect is the lowest of its neutral state and its charged ones with their carriers given to the crystal, at the band's edge or self-trapped. Each charge has the lowest sites, shape and spin that were found for it, so a level may join states on unlike sites. Levels are thermodynamic. Stable charges, structures and unlabelled values are HSE06's. A level at or just beyond an edge is of a localised state, and may lie inside the real gap, above all where HSE06's is too narrow. Another functional's values are for the same charges, from its own valence band, and may lie outside its own gap. They're left out where no such state was obtained in it, or its lowest isn't counted. A state isn't counted if a carrier has over 30% of its weight spread on the far half of the atoms, so shallow, hydrogen-like levels are missing, and such a donor or acceptor shows as charged across the gap. Nor is one in which the host breaks down at an extreme charge, by joining its anions with more holes than the parts bring or by further atoms leaving their sites, though most that have a milder charge's shape do count, as do most pairs with v_O at +2. Such states weren't searched in full. A state's energy is its cell's less the perfect cell's, with its electrons exchanged at the valence band's top and no reservoir for its atoms. Its nearest atoms are in Å from its middle. An atom's moment is the spin in its share of the cell, which can be a neighbour's dangling bond's. A small v is a vacancy.", "notes_with_values_in_HSE06_unless_they_name_another_method": [], "band_gap_eV": {"HSE06": 1.14, "r2SCAN": 0.77}, "binding_energies": {"at_fixed_charge": [{"reaction": "P_Si(+1) + P_Si(+1) → P_Si–P_Si(+2)", "binding_eV": {"HSE06": -0.9, "r2SCAN": -0.87, "r2SCAN_in_the_large_cell": -0.87}}, {"reaction": "P_Si(+1) + P_Si(+1) + e⁻ → P_Si–P_Si(+1)", "binding_eV": {"HSE06": -0.18}}, {"reaction": "P_Si(+1) + P_Si(+1) + 2 e⁻ → P_Si–P_Si(0)", "binding_eV": {"HSE06": 0.3}}], "by_fermi_level_in_HSE06": [{"fermi_level": "the valence band's top", "reaction": "P_Si(+1) + P_Si(+1) → P_Si–P_Si(+2)", "binding_eV": {"HSE06": -0.9}}, {"fermi_level": "mid-gap", "reaction": "P_Si(+1) + P_Si(+1) + e⁻ → P_Si–P_Si(+1)", "binding_eV": {"HSE06": -0.75}}, {"fermi_level": "the conduction band's bottom", "reaction": "P_Si(+1) + P_Si(+1) + 2 e⁻ → P_Si–P_Si(0)", "binding_eV": {"HSE06": 0.3}}], "between_neutral_defects_in_HSE06": {"binding_eV": {"HSE06": 0.3}, "with_their_carriers_in_the_crystal": ["P_Si(+1)"]}, "further_apart_in_r2SCAN": {"charge": 2, "about": "Some pairings beyond nearest neighbours, on the nearest pair's kinds of site, each relaxed once at its spin, with no search. A negative energy means that it's bound more strongly.", "pairings": [{"sites_apart_Å": 3.85, "energy_above_the_nearest_pair_eV": {"r2SCAN": -0.54}}, {"sites_apart_Å": 4.52, "energy_above_the_nearest_pair_eV": {"r2SCAN": -0.63}}, {"sites_apart_Å": 5.45, "energy_above_the_nearest_pair_eV": {"r2SCAN": -0.66}}]}}, "stable_charges_in_HSE06": [2, 1, 0], "charge_transition_levels": [{"transition": "(+2/+1)", "above_valence_band_eV": {"HSE06": 0.42, "r2SCAN": 0.12, "r2SCAN_in_the_large_cell": 0.12}, "below_conduction_band_in_HSE06_eV": 0.72}, {"transition": "(+1/0)", "above_valence_band_eV": {"HSE06": 0.67, "r2SCAN": 0.44, "r2SCAN_in_the_large_cell": 0.41}, "below_conduction_band_in_HSE06_eV": 0.48}], "parts_alone": {"P_Si": {"stable_charges_in_HSE06": [1], "charge_transition_levels": []}}, "states": [{"method": "HSE06, with r²SCAN's change to the finer mesh in its energy", "charge": 2, "stable_for_fermi_levels_eV": [0.0, 0.42], "net_spin_μB": 0, "structure": "One P lies on a 4-fold site of Si, with 1 P at 2.31 Å and 3 Si at 2.36 Å. One P lies on a 4-fold site of Si, with 1 P at 2.31 Å and 3 Si at 2.36 Å. Those two atoms are 2.31 Å apart.", "energy_eV": {"HSE06": -240.09}, "of_which_Kumagai_Oba_correction_eV": 0.422, "nearest_atoms": ["P -0.67 -0.67 0.67", "P 0.67 0.67 -0.67", "Si -0.69 2.03 -2.03", "Si -2.03 0.69 2.03", "Si 0.69 -2.04 2.03", "Si -2.03 -2.03 -0.69", "Si 2.03 -0.69 -2.03", "Si 2.04 2.04 0.69"]}, {"method": "HSE06, with r²SCAN's change to the finer mesh in its energy", "charge": 1, "stable_for_fermi_levels_eV": [0.42, 0.67], "net_spin_μB": 1, "structure": "One P lies on a 4-fold site of Si, with 3 Si at 2.30 Å and 1 P at 2.66 Å. One P lies on a 4-fold site of Si, with 3 Si at 2.30 Å and 1 P at 2.66 Å. Those two atoms are 2.66 Å apart. Its largest moments, in μB, are 0.29 on P and 0.29 on P.", "energy_eV": {"HSE06": -239.667}, "of_which_Kumagai_Oba_correction_eV": 0.108, "nearest_atoms": ["P -0.77 -0.77 -0.77", "P 0.77 0.77 0.77", "Si 2.06 -0.63 2.06", "Si -0.63 2.06 2.06", "Si 0.63 -2.06 -2.06", "Si -2.06 0.63 -2.06", "Si 2.06 2.06 -0.63", "Si -2.06 -2.06 0.63"]}, {"method": "HSE06, with r²SCAN's change to the finer mesh in its energy", "charge": 0, "stable_for_fermi_levels_eV": [0.67, 1.14], "net_spin_μB": 0, "structure": "One P lies on a 4-fold site of Si, with 3 Si at 2.25 to 2.26 Å. One P lies 0.30 Å from a 4-fold site of Si, with 3 Si at 2.25 to 2.26 Å. Those two atoms are 2.94 Å apart.", "energy_eV": {"HSE06": -239.0}, "of_which_Kumagai_Oba_correction_eV": 0, "nearest_atoms": ["P -0.84 -0.84 -0.87", "P 0.84 0.84 0.87", "Si 2.08 -0.58 2.09", "Si -0.58 2.08 2.09", "Si -2.09 0.58 -2.09", "Si 0.58 -2.09 -2.09", "Si 2.07 2.07 -0.58", "Si -2.07 -2.07 0.58"]}], "search": {"charges_tried": [-2, -1, 0, 1, 2, 3, 4], "r2SCAN_relaxations_in_the_small_cell": 283, "r2SCAN_relaxations_in_the_main_cell": 19, "HSE06_relaxations": 7}, "host_crystal": {"lattice": "relaxed in r²SCAN", "primitive_cell_Å": ["0.0000 2.7221 -2.7221", "-2.7221 -2.7221 0.0000", "0.0000 2.7221 2.7221"], "atoms_Å": ["Si -2.0415 0.6805 -2.0416", "Si -0.6805 2.0416 2.0416"], "static_permittivity_in_r2SCAN_xx_yy_zz": [11.7, 11.7, 11.7], "supercells": {"small": {"atoms": 64, "nearest_image_Å": 10.9}, "main": {"atoms": 216, "nearest_image_Å": 16.3, "matrix": [[-3, -6, -3], [-3, 0, 3], [-3, 0, -3]], "k_point": [0.23, -0.23, -0.25]}, "large": {"atoms": 512, "nearest_image_Å": 21.8}}}, "run_times": ["search of many r²SCAN relaxations, four at a time, in the small cell, 9 runs (64 atoms): 298 to 1,010 s each on 16 vCPUs (AMD EPYC, Intel Xeon).", "r²SCAN relaxation, in the main cell, 23 runs: 67 to 258 s each on 8 vCPUs (AMD EPYC, Intel Xeon).", "HSE06 band edges, in the primitive cell (2 atoms): 7 s on 32 vCPUs (AMD EPYC).", "r²SCAN band edges, in the primitive cell, 2 runs (2 atoms): 6 to 14 s each on 32 vCPUs (AMD EPYC).", "HSE06 relaxation, in the main cell, 8 runs: 7 to 25 s each on one H100.", "r²SCAN single point, in the main cell on 2×2×2 k-points, 12 runs: 87 to 289 s each on 16 vCPUs (AMD EPYC).", "r²SCAN single point, in the main cell, 3 runs: 68 to 116 s each on 8 vCPUs (AMD EPYC).", "r²SCAN relaxation, in the large cell: 113 s on 32 vCPUs (AMD EPYC).", "r²SCAN relaxation, in the large cell, 3 runs: 8 to 15 s each on one H100."]}